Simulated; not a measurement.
{"formula": "MnFeZnN", "space_group": "R3m", "property": "electric field gradients and quadrupole couplings", "method": {"name": "r²SCAN", "program": "dft", "known_error": "In our tests on 74 crystals, none a known magnet or with a U, 83 quadrupole couplings lay typically 10% from the measured ones, but small ones can be far off, and in four salts with nearly degenerate d orbitals Fe's Mössbauer splittings were mostly 1.6 to 3 times too large."}, "notes": ["The gradients are for atoms at rest. Vzz is the tensor's principal value of largest size. A coupling is the size of eQVzz/h, for the isotope's tabulated quadrupole moment Q (Stone, IAEA, INDC(NDS)-0833, 2021).", "The gradients are those of the magnetic state, whose order, uneven filling of the orbitals or slight distortion can give a site a gradient or an asymmetry that the structure's symmetry forbids. Where it makes a site's atoms differ, the largest is given. An NQR line leaves out the hyperfine field of that order, which would split it.", "The remaining notes are on the crystal's structure and ground state.", "r²SCAN can give a metal moments that are too large, or that the real one lacks, and can choose the wrong order.", "r²SCAN puts the magnetic metals Cr, Fe and Co too low in energy beside many of their compounds, so this crystal's energy above the hull may be too high."], "caution": "Some of these results are doubtful; see the notes after them.", "structure": {"cell": {"a": 2.842, "c": 19.719}, "sites": [["Mn", "3a", 0, 0, 0], ["Fe", "3a", 0, 0, 0.217], ["Zn", "3a", 0, 0, 0.4428], ["N", "3a", 0, 0, 0.6079]], "relaxed_in": "r²SCAN", "starting_structure": "a calculated one from the Alexandria database"}, "values": {"sites": {"Mn": {"Vzz_1e21_V_per_m2": 0.88, "asymmetry": 0.06, "Vzz_axis": "at 72° to its shortest bond (to N)", "isotope": "55Mn", "quadrupole_coupling_size_MHz": 7.06, "highest_NQR_line_MHz": 2.12}, "Fe": {"Vzz_1e21_V_per_m2": 3.6, "asymmetry": 0.3}, "Zn": {"Vzz_1e21_V_per_m2": -5.49, "asymmetry": 0.09, "isotope": "67Zn", "quadrupole_coupling_size_MHz": 16.2, "highest_NQR_line_MHz": 4.85}, "N": {"Vzz_1e21_V_per_m2": 0.71, "asymmetry": 0.1, "isotope": "14N", "quadrupole_coupling_size_MHz": 0.352, "highest_NQR_line_MHz": 0.273}}}, "ground_state": {"method": "r²SCAN", "program": "dft", "energy_above_hull_meV_per_atom": 144, "magnetic_order": "antiferromagnetic"}, "notes_on_the_results": {"notes": ["By Löwdin's projections, Mn's d orbitals hold 5.62 electrons, and dxy + dx²−y² − (dxz + dyz)/2 − dz² is +0.05, with z along the axis of Vzz. These counts move charge from anions to cations, so they compare only between sites with like neighbours, and to about 0.03 electron. A positive imbalance makes Vzz more positive, but uneven p orbitals, which aren't counted, often outweigh it.", "At Fe, Zn and N, a coarser mesh of k-points may change the gradient by up to a quarter, or by 0.04 × 10²¹ V/m² where it is small.", "The remaining notes are on the crystal's structure and ground state.", "In its magnetic order, a distortion strains the crystal by up to 2.1% and shifts atoms by up to 0.06 Å, which is averaged out in the structure that is given."]}, "run_times": {"this_property": ["r²SCAN single point with electric field gradients, 2 runs (8 atoms, spin-polarised): 52 s (1,936 k-points) and 1.7 min (4,200 k-points) on 16 vCPUs (AMD EPYC).", "r²SCAN single point (8 atoms, 968 k-points, spin-polarised): 34 s on 16 vCPUs (AMD EPYC).", "Together these used 50 vCPU-minutes."]}}